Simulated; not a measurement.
{"fragment": "RhCp(CO)", "formula": "RhC6H5O", "abbreviations": {"Cp": "cyclopentadienyl, C5H5"}, "face": "MnP-type RhSi(011)", "about": "Part of a network of reactions for the thermal atomic layer deposition of RhSi on itself. The slab was cut from the crystal at rev-vdW-DF2's lattice (a = 5.570, b = 3.107, c = 6.393 Å), and is 7.0 Å thick, with its lowest 50% of atoms held and Si outermost. In rev-vdW-DF2 it had the lowest surface energy of 38 endings of 9 low-index faces that aren't polar, each in its smallest cell, at chemical potentials midway between those of the film's equilibria with its two neighbouring solids. In rev-vdW-DF2's tests of this slab with Cl, CO and an adatom, a finer k-mesh than the energies' moved an energy of adsorption by up to 0.02 eV (1.2%), and more held layers by 0.05 eV (3.8%), where the percentages are of those energies' mean size. The film is taken to be this form of the crystal, though it may grow in another, or be amorphous.", "method": "Plane-wave PAW DFT. rev-vdW-DF2 made the structures and vibrations, from starts that learned potentials proposed, and r²SCAN+rVV10, optB88-vdW and RPBE are single points on those structures. optB88-vdW is close kin to rev-vdW-DF2, so their agreement shows little, and RPBE has no dispersion, so it binds large fragments too weakly. A star marks what is adsorbed. Each fragment is alone in its cell on a clean face, where a film that grows is crowded and rough. Energies are electronic, with no zero-point energy unless they say so. The slab is Rh48Si48, with its lowest 48 atoms held, in a cell of 1.58 nm² by 25 Å, with a dipole correction. Its k-mesh is 2×2 shifted for structures and 2×2 shifted for energies, which are extrapolated from a Gaussian smearing of 0.2 eV. Each energy had a search for lower electronic states. rev-vdW-DF2's also tested for a magnet, and the other methods have spin only where it found one. Free molecules and solids were relaxed in rev-vdW-DF2 too, in cells and meshes of their own, and each method has one cutoff for them and the slab. Atoms count as bonded within 1.22 times the sum of their covalent radii plus 0.1 Å, and hollows of different stacking aren't told apart. Wavenumbers are with the slab held still, so by the reduced mass the stretch of a bond to one of its atoms is too low, by up to about half where that atom is much the lighter.", "search": "The learned potential PET-MAD relaxed 112 starts, which were made by docking it at random sites. It then tried 96 changes to the lowest. Another learned potential relaxed 144 more starts. DFT relaxed 5 of the proposed structures.", "known_errors": ["Against 9 binding energies of H, O and small molecules on Ru, Rh and Ir, derived from measurements, the mean absolute error was 0.33 eV (29% of the mean size) in rev-vdW-DF2, 0.49 (43%) in r²SCAN+rVV10, 0.33 (29%) in optB88-vdW and 0.29 (25%) in RPBE. In rev-vdW-DF2, all of them were too strong. RPBE's error is mostly that of NH₃ and two alkanes, which it binds too weakly or not at all. In rev-vdW-DF2, 7 differences between them of over 0.2 eV (0.61 on average) were 25% off, and 100% had the right sign. So rev-vdW-DF2 missed our pass mark (0.2 eV and 25%, with differences under 50% off and 85% right in sign). Trends between faces are barely tested. No measured case had a halogen, a precursor or a large ligand, or was on Mo or a compound.", "In all 26 whole reactions that were checked against tabulated enthalpies (of metal halides, carbonyls and RuO₄), all four methods put the way from the gaseous precursor to the film too far uphill, by a mean 1.6 to 1.9 eV a molecule (47% to 57% of the mean size). Their spread doesn't show this error, and how it's shared among the steps is unknown.", "A random 75 early fragments were searched again, about three times as hard and from another seed. In rev-vdW-DF2 that found a state over 0.1 eV lower (3% of a mean formation energy) in 6 of them, by at most 0.8 eV. The larger ones among them had had about 50 to 65 starts on PET-MAD, where later ones have 112."], "first_starts_that_became_something_else_on_PET-MAD": {"Rh(cyclo[CCHCHCHCH])(CO)* + H*": 2, "RhH(cyclo[CCHCHCHCH])(CO)*": 1}, "formation_energy_eV": {"reaction": "Rh(solid) + 6 CH4(g) + H2O(g) → RhCp(CO)* + 10.5 H2(g)", "rev-vdW-DF2": 6.04, "r²SCAN+rVV10": 6.79, "optB88-vdW": 5.97, "RPBE": 7.56, "range": "1.59 eV, 24% of their mean size (0.82 eV without RPBE)", "signs": "agree"}, "in_rev-vdW-DF2": {"bonded": "Rh to 2 Rh and 2 Si; C to 1 Rh", "bonds_to_the_slab_Å": {"Rh1–Si(s)": [2.42, 2.44], "Rh1–Rh(s)": [2.75, 2.85], "C12–Rh(s)": [2.06]}, "own_bonds_Å": {"Rh1–C2": 2.27, "Rh1–C4": 2.29, "C2–C4": 1.44, "Rh1–C6": 2.26, "C4–C6": 1.43, "Rh1–C8": 2.24, "C6–C8": 1.44, "Rh1–C10": 2.26, "C2–C10": 1.43, "C8–C10": 1.43, "Rh1–C12": 2.03, "C12–O13": 1.18}, "bader_charge_e": -0.25, "bader_charges_e": {"Rh1": 0.04, "C2": -0.09, "C4": -0.08, "C6": -0.08, "C8": -0.08, "C10": -0.08, "C12": 0.84, "O13": -1.11}, "work_function_eV": {"clean": 4.84, "with_it": 4.26}, "d_band_centre_of_the_bonded_atoms_when_clean_eV": -2.06, "largest_move_of_a_slab_atom_Å": 0.14, "wavenumbers_cm-1": "40 48 57 58 107 125 140 209 280 303 318 363 428 445 565 568 788 803 809 811 817 887 889 984 999 1040 1041 1099 1246 1323 1327 1396 1411 1820 3107 3138 3143 3151 3159", "poses_and_their_eV_above_it_on_the_structures_mesh": [["Rh to 2 Rh and 2 Si; C to 1 Rh", 0.0], ["Rh to 2 Rh and 2 Si", 0.16]], "structure_Å": "Rh1 0.00 0.00 1.72; C2 1.77 -0.99 2.74; H3 2.59 -1.44 2.19; C4 0.58 -1.66 3.19; H5 0.35 -2.71 3.05; C6 -0.24 -0.70 3.85; H7 -1.21 -0.88 4.29; C8 0.45 0.57 3.84; H9 0.09 1.49 4.28; C10 1.70 0.38 3.17; H11 2.46 1.14 2.99; C12 -1.77 0.97 1.53; O13 -2.52 1.50 2.27; Rh(s) 1.10 -0.38 -0.88; Rh(s) -1.55 0.57 -0.48; Si(s) -0.77 -1.64 0.11; Si(s) 0.59 1.75 0.12"}, "run_times": ["a search for a fragment's poses with the learned potential PET-MAD (109 atoms): 1,516 s on 16 vCPUs (Intel Xeon).", "relaxations with a learned potential, and not DFT (109 atoms): 25 s on one shared H100.", "rev-vdW-DF2 relaxation of a slab, 6 runs (96 to 109 atoms): 34 to 611 s each on 16 vCPUs (AMD EPYC).", "rev-vdW-DF2 single point on a slab, with a search for lower electronic states, 3 runs (96 to 109 atoms): 30 to 288 s each on 16 vCPUs (AMD EPYC).", "r²SCAN+rVV10 single point on a slab, with a search for lower electronic states, 2 runs (96 to 109 atoms): 138 to 246 s each on 16 vCPUs (AMD EPYC).", "optB88-vdW single point on a slab, with a search for lower electronic states, 2 runs (96 to 109 atoms): 26 to 44 s each on 16 vCPUs (AMD EPYC).", "RPBE single point on a slab, with a search for lower electronic states, 2 runs (96 to 109 atoms): 19 to 25 s each on 16 vCPUs (AMD EPYC).", "rev-vdW-DF2 force constants of an adsorbate by finite differences in the DFT code, 3 runs (109 atoms): 543 to 1,425 s each on 16 vCPUs (AMD EPYC, Intel Xeon)."]}